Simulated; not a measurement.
{"formula": "Ca2NiZn", "space_group": "R3m", "property": "Bader charges", "method": {"name": "r²SCAN+rVV10, with Bader's analysis of the density", "program": "our DFT code", "known_error": "In our tests on over 100 crystals, our DFT code's and VASP's mean charges of an element differed by 0.01 e in the median, and by about 0.3 e at most, in perchlorates, where our DFT code's match a calculation with all the electrons."}, "notes": ["A Bader charge is not an oxidation state: in a salt it's usually smaller, and in an alloy it also counts how the atoms share the space.", "Our own script averages the atoms' charges, and gives any maximum of the density on a bond between two like atoms of a non-metal or metalloid to those atoms.", "Electrons between the atoms, as in an electride, count as an atom's unless the density has a maximum there."], "structure": {"cell": {"a": 4.107, "c": 21.632}, "sites": [["Ca", "3a", 0, 0, 0], ["Ca", "3a", 0, 0, 0.1754], ["Ni", "3a", 0, 0, 0.4206], ["Zn", "3a", 0, 0, 0.7545]], "relaxed_in": "r²SCAN+rVV10", "starting_structure": "a calculated one from the Alexandria database"}, "values": {"mean_charges_e": {"Ca": 1.05, "Ni": -1.34, "Zn": -0.75}, "mean_basin_volumes_Å3": {"Ca": 24.6, "Ni": 30.4, "Zn": 25.7}}, "ground_state": {"method": "r²SCAN+rVV10", "program": "our DFT code", "energy_above_hull_meV_per_atom": 15, "magnetic_order": "none"}, "run_times": {"this_property": ["Our DFT code, r²SCAN+rVV10 single point with Bader charges (4 atoms, 2,048 k-points): 53 s on 4 vCPUs (Intel Xeon)."]}}